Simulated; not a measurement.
{"formula": "Na2GaTiCl6", "space_group": "P1", "property": "relaxed structure and formation energy", "method": {"name": "r²SCAN+U+rVV10 (U = 1.4 eV on Ti)", "program": "dft", "known_error": "On oxides and halides with a U in our tests, it missed measured formation enthalpies by 0.03 eV per atom and volumes by 2% on average. Its competing phases and elements may have used any of our builds. Put on one zero, their energies agreed within 0.13 meV per atom in nine of ten, but about one magnetic run in fifty ended in another state."}, "notes": ["A learned potential took the relaxation's first steps, and DFT finished it. No distortion of lower symmetry was looked for, except any that an order of spins or orbitals brings, so the crystal may be unstable against one.", "The hull is built from a list of measured and predicted phases of these elements, in the same method. Most of those were relaxed by a learned potential and then loosely by DFT, which in a few left the potential's cell as it was.", "The energies of the metals with a U, and of O₂, F₂ and Cl₂, each have a shift that is fitted to measured formation enthalpies.", "A label such as Na1 counts that element's sites, in the structure's order.", "The formation energy is relative to bcc Na, α-Ga, Ti's fitted energy and Cl₂'s fitted energy.", "Our list of phases has no other structure of this formula, so none was compared.", "In our tests on five chlorides and bromides, the gap in r²SCAN with a U was up to 1.5 eV too narrow.", "r²SCAN+U+rVV10 can choose the wrong magnetic order, or give one to a crystal that really has none.", "A U can give moments to a compound with one d electron that really has none, as it does the metal SrVO₃, and VO₂, whose ions really pair.", "With a U, an order of the d orbitals can distort a crystal far more than it really does."], "caution": "Some of these results are doubtful; see the notes after them.", "values": {"formation_energy_eV_per_atom": -1.714, "energy_above_hull_meV_per_atom": 72, "band_gap_eV": 1.46, "gap_is_direct": false, "least_direct_gap_eV": 1.58, "density_g_per_cm3": 2.51, "volume_Å3_per_atom": 24.85, "magnetic_order": "ferromagnetic", "kind_of_order_is_decided_in_this_method": false, "net_moment_μB_per_formula_unit": 1.0, "dimensions_of_bonding": 3, "is_polar": true, "nearest_neighbours_Å": {"Ti–Cl": 2.41, "Na–Cl": 2.72, "Ga–Cl": 2.78}, "neighbours": {"Na1": "6 Cl at 2.72 to 2.87 Å [NaCl₆ octahedron, angles 71 to 101°]", "Na2": "6 Cl (3 at 2.73, 1 at 2.77 and 2 at 2.81 Å) [NaCl₆ octahedron, angles 76 to 98°]", "Ga": "6 Cl at 2.78 to 3.17 Å", "Ti": "6 Cl at 2.41 to 2.49 Å [TiCl₆ octahedron, angles 85 to 94°]", "Cl1, Cl2 and Cl3": "1 Ti at 2.43 to 2.47 Å, 2 Na at 2.73 to 2.87 Å and 1 Ga at 2.80 to 3.14 Å", "Cl4 and Cl5": "1 Ti at 2.41 to 2.44 Å, 2 Na at 2.72 to 2.81 Å and 1 Ga at 3.16 to 3.17 Å", "Cl6": "1 Ti at 2.49 Å, 2 Na at 2.73 and 2.86 Å and 1 Ga at 2.78 Å"}, "shortest_distances_of_other_pairs_Å": {"Na–Ga": 3.62, "Na–Ti": 3.63}, "lowest_mixture_of_other_formulas": [{"formula": "NaTi2Cl6", "space_group": "C2/m", "share_of_atoms": 0.45, "formation_energy_eV_per_atom": -1.948, "structure_is_from": "our own calculations"}, {"formula": "NaGaCl3", "space_group": "P2_1/m", "share_of_atoms": 0.375, "formation_energy_eV_per_atom": -1.588, "structure_is_by_analogy": true}, {"formula": "NaCl", "space_group": "Fm-3m", "share_of_atoms": 0.15, "formation_energy_eV_per_atom": -2.091, "structure_is_from": "the Materials Project"}, {"formula": "Ga", "share_of_atoms": 0.025}], "energy_above_that_mixture_meV_per_atom": 72}, "structure": {"cell": {"a": 6.77, "b": 6.792, "c": 7.338, "alpha": 90.21, "beta": 117.41, "gamma": 119.61}, "sites": [["Na", "1a", 0, 0, 0], ["Na", "1a", 0.0382, 0.522, 0.5559], ["Ga", "1a", 0.4266, 0.712, 0.1377], ["Ti", "1a", 0.3919, 0.1969, 0.5846], ["Cl", "1a", 0.2136, 0.3937, 0.3394], ["Cl", "1a", 0.2406, 0.2771, 0.8004], ["Cl", "1a", 0.5214, 0.1317, 0.3396], ["Cl", "1a", 0.5239, 0.9673, 0.7996], ["Cl", "1a", 0.8368, 0.5644, 0.7975], ["Cl", "1a", 0.9466, 0.8217, 0.3384]], "relaxed_in": "r²SCAN+U+rVV10 (U = 1.4 eV on Ti)", "before_relaxation": {"source": "a calculated one from the Alexandria database", "space_group": "R3", "cell": {"a": 6.941, "c": 18.873}, "sites": [["Na", "3a", 0, 0, 0], ["Na", "3a", 0, 0, 0.4839], ["Ga", "3a", 0, 0, 0.1982], ["Ti", "3a", 0, 0, 0.6819], ["Cl", "9b", 0.0026, 0.7203, 0.601], ["Cl", "9b", 0.0151, 0.3004, 0.7518]]}}, "notes_on_the_results": {"notes": ["The lowest orders that were compared lie within 1 meV per magnetic atom of each other, so in this method the crystal would order only below about 10 K, if at all, unless other pairs of spins couple more strongly.", "The crystal's structure is within 0.1 Å of space group R3.", "The crystal's relaxation began in space group R3 with 10 atoms in the primitive cell, and didn't keep that symmetry.", "Through its 6 Cl, Na1 shares a face with 1 Ti, edges with 3 Ga, and corners with 6 Na (Na–Cl–Na 120 to 139°) and 3 Ti. Through its 6 Cl, Na2 shares a face with 1 Ga, edges with 3 Ti, and corners with 6 Na (Na–Cl–Na 120 to 139°) and 3 Ga. Through its 6 Cl, Ga shares a face with 1 Na, edges with 3 Na, and corners with 3 Na and 6 Ti. Through its 6 Cl, Ti shares a face with 1 Na, edges with 3 Na, and corners with 3 Na and 6 Ga.", "The magnetic order is undecided, since the lowest states are too close to rank with confidence.", "The gap depends on the order: in r²SCAN+U+rVV10 and on the same k-points, another state, with opposed spins and no net moment, has a gap that is 0.19 eV wider.", "Occupations of the d shells' natural orbitals, out of 1 for each spin, with U = 1.4 eV on Ti: Ti, majority 0.99, 0.27, 0.24, 0.10 × 2 and minority 0.23, 0.22, 0.09 × 2, 0.06.", "The electrons with a U may settle in several states, and this is the lowest that a search found in this cell. The orbitals with a U have less symmetry than the starting structure, and the atoms were free to follow.", "The band gap is indirect, from the zone-boundary point k = (0.5, 0, 0) to the zone-boundary point k = (0.5, −0.5, 0). Both edges of the gap belong to the majority spin. The least direct gap within one spin lies at the zone-boundary point k = (0.5, 0, 0). Here k is in the reciprocal axes of the conventional cell."]}, "run_times": {"relaxation_and_ground_state": ["The learned potential PET-MAD, first guess at the structure, which DFT may not use (10 atoms): 14 s on 4 vCPUs (AMD EPYC).", "r²SCAN+U+rVV10 single point (10 atoms, 50 k-points, spin-polarised): 74 s on 4 vCPUs (Intel Xeon).", "r²SCAN+U+rVV10 search for the lowest filling of the orbitals, 3 runs (10 atoms, spin-polarised, light settings): from 33 s (12 k-points) to 14 min (16 k-points) on 4 vCPUs (Intel Xeon), summing to 18 min.", "r²SCAN+U+rVV10 single point, 13 runs (10 atoms): from 16 s (3×3×3 k-mesh, light settings) to 2.6 min (50 k-points, spin-polarised) on 4 vCPUs (Intel Xeon), summing to 10 min.", "r²SCAN+U+rVV10 single point, 9 runs (spin-polarised): from 6 s (20 atoms, 18 k-points, light settings) to 23 s (10 atoms, 48 k-points) on 16 vCPUs, summing to 2.0 min.", "r²SCAN+U+rVV10 relaxation, 5 runs (spin-polarised): from 24 s (10 atoms, 180 k-points, 2 steps) to 2.8 min (10 atoms, 48 k-points, 10 steps) on 16 vCPUs, summing to 5.6 min.", "r²SCAN+U+rVV10 single point with band energies, 2 runs (10 atoms, 180 k-points, spin-polarised): 15 s (bands at 14 k-points) and 44 s (bands at 113 k-points) on 16 vCPUs.", "Together these used 4.3 vCPU-hours."]}}